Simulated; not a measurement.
{"formula": "C14H14N2", "space_group": "P-1", "property": "refractive index and optical absorption", "method": {"name": "r²SCAN+rVV10 by independent particles, moved to HSE06's gap, without excitons, local fields, phonons or spin–orbit coupling", "program": "dft", "known_error": "In our tests on three crystals of molecules or rare-gas atoms the refractive index was 6 to 9% too high, partly because their relaxed cells are denser than the measured ones."}, "notes": ["Local fields, which are strong in a molecule or a molecular ion, would lower the index most along its bonds, and can halve the birefringence.", "The onsets rest on HSE06's gap, which is too narrow in such crystals, and leave out excitons, which lower a real edge and so take back much of that error, or reverse it. In our two tests, that gap lay 0.3 and 0.4 eV above the measured edge of absorption.", "The remaining notes are on the crystal's structure and ground state.", "In a crystal of molecules, the gap in r²SCAN+rVV10 was typically 35 to 45% narrower than by G₀W₀ in our tests."], "values": {"refractive_index_at_long_wavelengths": 1.82, "electronic_permittivity": 3.32, "refractive_index_at_589_nm": 1.89, "refractive_index_at_589_nm_by_polarisation": {"at 36° from a": 1.72, "at 50° from b": 1.75, "at 40° from c": 2.16}, "birefringence_at_long_wavelengths": 0.358, "birefringence_at_589_nm": 0.435, "abbe_number": 16, "onset_of_direct_absorption_at_1_per_μm_eV": 3.8, "onset_above_band_gap_eV": 0.08, "onset_of_direct_absorption_at_10_per_μm_eV": 3.95, "direct_absorption_at_589_nm_per_μm": 0, "efficiency_of_an_ideal_solar_cell_0.5_μm_thick_by_direct_absorption_percent": 0.3}, "structure": {"cell": {"a": 7.057, "b": 7.769, "c": 10.581, "alpha": 80.07, "beta": 73.23, "gamma": 81.08}, "sites": [["C", "2i", 0.031, 0.2567, 0.082], ["C", "2i", 0.052, 0.2195, 0.3083], ["C", "2i", 0.1169, 0.294, 0.1756], ["C", "2i", 0.101, 0.8877, 0.6529], ["C", "2i", 0.1203, 0.8526, 0.8789], ["C", "2i", 0.1897, 0.9239, 0.7461], ["C", "2i", 0.22, 0.6978, 0.3336], ["C", "2i", 0.2857, 0.2238, 0.6587], ["C", "2i", 0.2795, 0.7823, 0.2043], ["C", "2i", 0.3223, 0.5369, 0.3721], ["C", "2i", 0.3577, 0.0387, 0.7026], ["C", "2i", 0.4409, 0.7089, 0.1111], ["C", "2i", 0.4586, 0.4514, 0.8504], ["C", "2i", 0.4839, 0.4622, 0.2785], ["H", "2i", 0.0813, 0.3128, -0.0216], ["H", "2i", 0.1233, 0.2446, 0.3805], ["H", "2i", 0.093, 0.7555, 0.4049], ["H", "2i", 0.1543, 0.9435, 0.5492], ["H", "2i", 0.1647, 0.5227, 0.572], ["H", "2i", 0.1866, 0.8813, 0.9524], ["H", "2i", 0.2344, 0.3794, 0.1468], ["H", "2i", 0.1808, 0.299, 0.7333], ["H", "2i", 0.1988, 0.9072, 0.177], ["H", "2i", 0.3336, 0.5121, 0.9215], ["H", "2i", 0.4224, 0.0351, 0.7855], ["H", "2i", 0.4748, 0.9884, 0.6202], ["H", "2i", 0.4367, 0.6614, 0.6918], ["H", "2i", 0.4883, 0.7754, 0.0102], ["N", "2i", 0.2609, 0.4545, 0.5012], ["N", "2i", 0.3392, 0.2893, 0.536]], "relaxed_in": "r²SCAN+rVV10", "starting_structure": "a measured one from the Crystallography Open Database"}, "ground_state": {"method": "r²SCAN+rVV10", "program": "dft", "energy_above_hull_meV_per_atom": 193, "magnetic_order": "none"}, "notes_on_the_results": {"notes": ["Every transition is moved up by 0.77 eV, which makes the least direct gap 3.75 eV, as in HSE06. The band gap in HSE06 is 3.73 eV, and without phonons nothing is absorbed between the two.", "The transition across r²SCAN+rVV10's least direct gap, at Γ, is forbidden or nearly so: its Kane energy 2|p|²/m is under 0.01 eV. The first transition at that point whose mean Kane energy is 1 eV or more lies 0.36 eV higher.", "Some polarisation reaches 1 per μm at 3.79 eV, and at 4.12 eV all of them do, a spread of 0.33 eV. The first polarisation lies at 45° from c and the last at 44° from a, 88° apart.", "Up to 11 eV, the mean ε₂, smoothed by 0.1 eV, has peaks of 3.9 at 4.1 eV, 3.4 at 4.8 eV and 5.3 at 6.1 eV.", "The remaining notes are on the crystal's structure and ground state.", "Its volume ends 9% smaller than in the measured structure from which it began. The calculation leaves out thermal and zero-point expansion."]}, "run_times": {"this_property": ["HSE06 single point with band energies (60 atoms, 18 k-points, bands at 9 k-points): 62 s on 32 vCPUs (Intel Xeon).", "r²SCAN+rVV10 single point with independent-particle optics (60 atoms, 32 k-points, 8-point k-mesh for the optics, 217 bands, k·p interpolation between the k-points): 29 s on 16 vCPUs (AMD EPYC).", "r²SCAN+rVV10 single point with independent-particle optics (60 atoms, 32 k-points, 1 k-point for the optics, 82 empty bands): 27 s on 16 vCPUs (AMD EPYC).", "Together these used 48 vCPU-minutes."]}}